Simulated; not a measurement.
{"formula": "Hf3TiRh2", "space_group": "P4mm", "property": "electric field gradients and quadrupole couplings", "method": {"name": "r²SCAN", "program": "dft", "known_error": "In our tests on 74 crystals, 83 quadrupole couplings of various elements lay typically 10% from the measured ones, and within 25% four times in five, though small ones can be far off."}, "notes": ["The gradients are for atoms at rest. Vzz is the tensor's principal value of largest size. A coupling is the size of eQVzz/h, for the isotope's tabulated quadrupole moment Q (Stone, IAEA, INDC(NDS)-0833, 2021). A site's number counts its element's sites in the structure's order.", "Spin–orbit coupling is left out, which can move the gradients at and beside Hf. In our tests it moved some heavy elements' by next to nothing, and Bi's in Bi₂Se₃ by over half."], "values": {"sites": {"Hf1": {"Vzz_1e21_V_per_m2": 5.1, "asymmetry": 0.0, "isotope": "177Hf", "quadrupole_coupling_size_MHz": 415, "highest_NQR_line_MHz": 89.0}, "Hf2": {"Vzz_1e21_V_per_m2": 6.71, "asymmetry": 0.0, "isotope": "177Hf", "quadrupole_coupling_size_MHz": 547, "highest_NQR_line_MHz": 117}, "Hf3": {"Vzz_1e21_V_per_m2": 6.99, "asymmetry": 0.0, "isotope": "177Hf", "quadrupole_coupling_size_MHz": 569, "highest_NQR_line_MHz": 122}, "Ti": {"Vzz_1e21_V_per_m2": 1.33, "asymmetry": 0.0, "Vzz_axis": "along c", "isotope": "49Ti", "quadrupole_coupling_size_MHz": 7.95, "highest_NQR_line_MHz": 1.7}, "Rh1": {"Vzz_1e21_V_per_m2": -2.44, "asymmetry": 0.0}, "Rh2": {"Vzz_1e21_V_per_m2": -0.34, "asymmetry": 0.0}}}, "structure": {"cell": {"a": 3.195, "c": 10.43}, "sites": [["Hf", "1a", 0, 0, 0], ["Hf", "1a", 0, 0, 0.3207], ["Hf", "1b", 0.5, 0.5, 0.5159], ["Ti", "1b", 0.5, 0.5, 0.8227], ["Rh", "1a", 0, 0, 0.6784], ["Rh", "1b", 0.5, 0.5, 0.1582]], "relaxed_in": "r²SCAN", "starting_structure": "a calculated one from the Open Quantum Materials Database"}, "ground_state": {"method": "r²SCAN", "program": "dft", "energy_above_hull_meV_per_atom": 19, "magnetic_order": "none"}, "notes_on_the_results": {"notes": ["At Hf1, Hf2, Hf3, Rh1 and Rh2, a coarser mesh of k-points may change the gradient by up to a quarter, or by 0.04 × 10²¹ V/m² where it is small."]}, "run_times": {"this_property": ["r²SCAN single point with electric field gradients (6 atoms, 3,610 k-points): 28 s on 16 vCPUs (AMD EPYC).", "r²SCAN single point with electric field gradients (6 atoms, 1,734 k-points): 55 s on 4 vCPUs (AMD EPYC).", "Together these used 11 vCPU-minutes."]}}